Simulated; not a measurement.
{"formula": "Zr2Pd2Zn", "space_group": "P4/mbm", "property": "optical response and colour of a metal", "method": {"name": "r²SCAN", "program": "dft", "known_error": "In our tests on 21 metals, its reflectance near 633 nm missed the measured one by 4 percentage points in the median, but by 19 to 28 in copper, TiN and AuAl₂, and in an earlier test by 38 in VN."}, "notes": ["The spectrum is that of independent particles, without local fields or spin–orbit coupling. The free electrons' damping isn't calculated, but taken as 0.1 eV. The transitions between bands are smeared by 0.1 eV, and their lifetimes, which would smooth peaks and dips, are left out.", "A reflectance is a flat surface's at normal incidence, and the colour is that of its mirror reflection in daylight. They and ε are means over polarisations. The film is free-standing and has that mean ε, and the sunlight is AM1.5G. The sphere is far smaller than the wavelength, and a value for a range is a mean over photon energy. The dip is the lowest clear local minimum from 390 to 750 nm, and its place is only rough.", "The lowest plasmon is taken as the first energy at which ε₁ rises through zero with an ε₂ under 2, or under 5 if that zero is sharp. The strongest peak of energy loss can lie far higher. Over 8 eV ε₁ often grazes zero, so the plasmon can be many eV wide, and another zero could have counted. Its energy hasn't been tested against measurement."], "values": {"unscreened_plasma_energy_of_free_electrons_eV": 3.72, "least_unscreened_plasma_energy_over_polarisations_eV": 3.24, "polarisation_of_plasmon_and_onset": "along c", "lowest_plasmon_eV": 13.17, "interband_onset_eV": null, "reflectance_percent": {"450 nm": 55, "550 nm": 54, "633 nm": 49, "650 nm": 50}, "permittivity_at_633_nm": {"ε1": 4.3, "ε2": 17}, "dip_in_reflectance": {"wavelength_nm": 620, "reflectance_percent": 49}, "interband_ε2": {"0.5 eV": 69, "0.75 eV": 55, "1 eV": 45, "1.25 eV": 30, "1.5 eV": 25, "2 eV": 17, "3 eV": 15, "5 eV": 8.7}, "colour_CIELAB": {"L*": 78, "a*": -4, "b*": -2, "C*": 4}, "sunlight_absorbed_by_an_opaque_piece_percent": 41, "daylight_through_a_10_nm_film_percent": 21, "width_of_hyperbolic_range_eV": 0.0, "absorption_of_a_small_sphere_in_water_um2_per_um3": {"400 to 700 nm": 14, "700 to 1350 nm": 5.4}, "mean_interband_ε2_from_800_to_2500_nm": 43}, "structure": {"cell": {"a": 7.362, "c": 3.397}, "sites": [["Zr", "4g", 0.1739, 0.6739, 0], ["Pd", "4h", 0.37, 0.87, 0.5], ["Zn", "2b", 0, 0, 0.5]], "relaxed_in": "r²SCAN", "starting_structure": "a calculated one from the Alexandria database"}, "ground_state": {"method": "r²SCAN", "program": "dft", "energy_above_hull_meV_per_atom": 61, "magnetic_order": "none"}, "notes_on_the_results": {"notes": ["The free electrons' plasma energy is 3.72 eV (3.2 across c and 4.5 along c). The plasmon is given for light polarised along c, where the crystal conducts best. That polarisation's ε₁ first rises through zero at 2.02 eV, but with an ε₂ of 13 that is too damped to count as a plasmon. The lowest zero that is sharp, or has little loss, is the plasmon at 13.17 eV.", "Up to 8 eV, the mean ε₂ of the transitions between bands has local peaks of 23 at 2.2 eV and 10 at 5.6 eV. For light polarised along c, the ε₂ of the transitions between bands is already over 1 at 0.3 eV, the lowest energy that is looked at, so no onset is given. A clear window, in which it stays under 1 just above the plasmon, is looked for only where the plasmon lies under 5 eV.", "At 633 nm, by axis, ε is 7.8 + 19i across c and −2.5 + 13i along c. Depending on the polarisation, it reflects 48% across c and 51% along c, a contrast of 3 points.", "The absorption of a small sphere of it in water has no strong, clear peak between 0.5 and 5 eV, but rises to 52 μm² per μm³ by 5 eV. The sphere's plasmon needs ε₁ near −3.5 and a small ε₂.", "From 3.82 eV to 5.52 eV, ε₁ is negative for one polarisation and positive for another, and that is the widest of several such stretches. But to count as hyperbolic it has to be larger in size than ε₂ in both, and no such range is 0.05 eV wide. Within that stretch it comes nearest at 5.28 eV, where ε is 1.8 + 9.9i across c and −2.8 + 8.0i along c."]}, "run_times": {"this_property": ["r²SCAN single point with independent-particle optics (10 atoms, 350 k-points, 175-point k-mesh for the optics, 169 bands, k·p interpolation between the k-points): 91 s on 4 vCPUs (Intel Xeon)."]}}